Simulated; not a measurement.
{"formula": "Hf2Co2Ir2ZnAl", "space_group": "P-4m2", "property": "magnetic ground state among collinear orders", "method": {"name": "r²SCAN", "program": "dft", "known_error": "On metals of V to Ni other than oxides and halides in our tests, it told rightly whether a magnet has a net moment or is an antiferromagnet in 82 of 96, made strong magnets' net moments 14% too large on average, and gave moments to 13 of 22 that have no magnetic order. Its competing phases and elements may have used any of our builds. Put on one zero, their energies agreed within 0.13 meV per atom in nine of ten, but about one magnetic run in fifty ended in another state."}, "notes": ["The moments are spins alone, and a site's is that within a sphere whose radius is about 0.4 of its atom's shortest bond.", "The values with spin–orbit coupling rest on a further run, with no atom moved and the spins started along c. All the others leave it out.", "r²SCAN puts the magnetic metals Cr, Fe and Co too low in energy beside many of their compounds, so one that has been made can seem unstable, most of all where that element is among its competing phases.", "Plain r²SCAN's moments in the antiferromagnetic metals that we tested were about right where the measured ones are large, but 1 to 2 μB too high where those are about 2 μB or less. Plain r²SCAN also gives moments, small or large, to many metals that have no magnetic order."], "caution": "Some of these results are doubtful; see the notes after them.", "structure": {"cell": {"a": 4.37, "c": 6.177}, "sites": [["Hf", "1a", 0, 0, 0], ["Hf", "1c", 0.5, 0.5, 0.5], ["Co", "2g", 0, 0.5, 0.2508], ["Ir", "2g", 0, 0.5, 0.7445], ["Zn", "1b", 0.5, 0.5, 0], ["Al", "1d", 0, 0, 0.5]], "relaxed_in": "r²SCAN", "starting_structure": "a calculated one from the Open Quantum Materials Database"}, "values": {"magnetic_order": "antiferromagnetic", "kind_of_order_is_decided_in_this_method": true, "net_moment_μB_per_formula_unit": 0.0, "site_moments_μB": {"Co": [1.3, -1.3], "Ir": [0.09, -0.09]}, "with_spin_orbit": {"sizes_of_spin_moments_μB": {"Co": 1.29}}, "without_it_on_the_same_k_points": {"sizes_of_spin_moments_μB": {"Co": 1.29}}, "list_of_orders": [{"order": "the ground state's order (spins opposed in 3/4 of the Co–Co pairs at 4.36 Å, half at 4.38 Å and none at 6.19 Å)", "energy_meV_per_magnetic_atom": -45}, {"order": "spins opposed in half of the Co–Co pairs at 4.36 Å, all at 4.38 Å and none at 6.19 Å", "energy_meV_per_magnetic_atom": -38}, {"order": "spins opposed in 3/4 of the Co–Co pairs at 4.36 Å, half at 4.38 Å and all at 6.19 Å", "energy_meV_per_magnetic_atom": -11.7}, {"order": "parallel spins", "energy_meV_per_magnetic_atom": 0}]}, "ground_state": {"method": "r²SCAN", "program": "dft", "energy_above_hull_meV_per_atom": 35}, "notes_on_the_results": {"notes": ["By their coarse meshes of k-points, the list's energies can be several meV off.", "Spins are opposed in 2/3 of the Co–Co pairs at 4.37 Å and in none at 6.18 Å. The spins form alternating (110) layers, 3.1 Å apart.", "This is the lowest state found from nine collinear starts. The list's distances and energies, per Co, are from rougher runs with fewer k-points, on the structure relaxed from parallel spins. With the two compared states relaxed and with the full k-points, this state lies 44 meV per Co below parallel spins. The list leaves out further states, from +5.8 up."]}}